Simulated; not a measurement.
{"formula": "MgScAlS4", "space_group": "Imma", "property": "effective masses", "method": {"name": "r²SCAN without spin–orbit coupling or phonons, as the bare bands' conductivity masses, averaged over each edge's carriers at 300 K", "program": "The DFT code and BoltzTraP2 26.3.1", "known_error": "In our tests against HSE06 with spin–orbit coupling, r²SCAN's mean masses were 8% off for the electrons of 12 semiconductors and 13% off for the holes of nine, which were mostly too light."}, "notes": ["A carrier's mass is the harmonic mean over directions.", "The distance to the next band is the least at one k-point, among the states within 0.1 eV of the edge.", "The remaining notes are on the crystal's structure and ground state.", "The gap in r²SCAN is typically 20 to 30% too narrow, by our tests."], "values": {"electron_mass_mₑ": 0.47, "electron_masses_by_direction_mₑ": {"along a": 0.39, "along b": 0.5, "along c": 0.57}, "electron_density_of_states_mass_mₑ": 0.46, "effective_density_of_conduction_states_at_300_K_per_cm3": 7.8e+18, "conduction_bottom_at": "Γ", "distance_to_the_next_conduction_band_eV": 0.93, "hole_mass_mₑ": 1.1, "hole_masses_by_direction_mₑ": {"along a": 0.76, "along c": 1.0, "along b": 1.8}, "hole_density_of_states_mass_mₑ": 2.5, "effective_density_of_valence_states_at_300_K_per_cm3": 9.9e+19, "valence_top_at": "Γ", "distance_to_the_next_valence_band_eV": 0.0}, "structure": {"cell": {"a": 7.319, "b": 7.353, "c": 10.398}, "sites": [["Mg", "4c", 0.25, 0.25, 0.25], ["Sc", "4a", 0, 0, 0], ["Al", "4e", 0, 0.25, 0.6321], ["S", "8h", 0, 0.0058, 0.2465], ["S", "8i", 0.2475, 0.25, 0.0002]], "relaxed_in": "r²SCAN", "starting_structure": "a calculated one from the Alexandria database"}, "ground_state": {"method": "r²SCAN", "program": "dft", "energy_above_hull_meV_per_atom": 30, "magnetic_order": "none"}, "notes_on_the_results": {"notes": ["Two bands meet at the valence top."]}, "run_times": {"this_property": ["r²SCAN single point with band energies (14 atoms, 45 k-points, bands at 38 k-points): 11 s on 4 vCPUs (AMD EPYC).", "r²SCAN single point with band energies, 5 runs (14 atoms, 45 k-points): from 10 s (bands at 255 k-points) to 19 s (bands at 260 k-points) on 16 vCPUs (AMD EPYC), summing to 65 s.", "BoltzTraP2, band interpolation and Boltzmann transport (14 atoms, 6 bands, 727 irreducible k-points): 14 s on 4 vCPUs (AMD EPYC).", "Together these used 19 vCPU-minutes."]}}